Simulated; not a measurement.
{"formula": "V4Si2C", "space_group": "Pbam", "property": "surface energy and work function", "of": {"face": "(0 1 0)", "terminations": ["V, with C at 0.71 Å beneath it as cut", "Si, with V at 0.59 Å beneath it as cut"]}, "method": {"name": "r²SCAN on a slab", "program": "dft", "known_error": "In our r²SCAN tests, work functions were 0.2 eV too low on average and up to 0.7 (37 faces of 16 crystals), and five elements' mean surface energies within 21% of measurement; compounds' are untested."}, "notes": ["The surface stress is rough: in our test on one face of a metal, it went from 0.8 to 1.9 N/m with the mesh and the thickness.", "The cut breaks 31.5 V–V (2.72 to 2.92 Å), 15.7 V–Si (2.53 to 2.67 Å), 5.2 Si–Si (2.54 Å) and 5.2 V–C (2.01 Å) bonds per nm², for the two new faces together.", "The slab's two sides differ, so its energy and stress are their means, and any pair of numbers is in the order of the terminations.", "The slab is bare and stoichiometric. A learned potential (PET-OMat) chose its cut and starting positions, from which r²SCAN relaxed it, with its middle held. A reconstruction may have been missed, and no other thickness was tried."], "values": {"mean_surface_energy_J_per_m2": 2.73, "work_function_eV": [3.39, 4.42], "mean_tensile_surface_stress_averaged_over_directions_N_per_m": 0.8, "outer_atoms_move_out_from_slab_middle_A": [{"V": -0.23}, {"Si": -0.08}]}, "structure": {"cell": {"a": 6.483, "b": 8.965, "c": 2.941}, "sites": [["V", "4g", 0.1806, 0.0798, 0], ["V", "4h", 0.1404, 0.7999, 0.5], ["Si", "4g", 0.0643, 0.3659, 0], ["C", "2b", 0, 0, 0.5]], "relaxed_in": "r²SCAN", "starting_structure": "a calculated one from the Alexandria database", "slab": {"atoms": 28, "thickness_A": 17.9, "surface_cell": {"a": 2.94, "b": 6.48, "gamma": 90.0}}}, "ground_state": {"method": "r²SCAN", "program": "dft", "energy_above_hull_meV_per_atom": 97, "magnetic_order": "none"}, "run_times": {"this_property": ["The learned potential PET-OMat, first guess at the structure, which DFT may not use (14 atoms): 8 s on 4 vCPUs (Intel Xeon).", "The learned potential PET-OMat, screening and relaxations of candidate slabs, 3 runs (at most 112 atoms): from 57 s (1 face) to 7.6 min (13 faces) on 16 vCPUs (AMD EPYC), summing to 9.5 min.", "r²SCAN relaxation in a fixed cell, 2 runs (cell with vacuum, 6 steps): 29 s (28 atoms, 65 k-points) and 72 s (56 atoms, 26 k-points) on 16 vCPUs (AMD EPYC).", "r²SCAN relaxation in a fixed cell (28 atoms, 78 k-points, cell with vacuum, 6 steps): 4.7 min on 4 vCPUs (Intel Xeon 6975P-C).", "r²SCAN single point, 4 runs: from 52 s (14 atoms, 1,368 k-points) to 4.4 min (56 atoms, 57 k-points, cell with vacuum) on 4 vCPUs (Intel Xeon), summing to 11 min.", "r²SCAN single point, 2 runs: 14 s (14 atoms, 1,330 k-points) and 52 s (28 atoms, 133 k-points, cell with vacuum) on 16 vCPUs.", "Together these used 4.4 vCPU-hours.", "These runs were for 3 cuts of its faces together."]}}